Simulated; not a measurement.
{"material": "Pd(111) on LaInO₃(001) (orthorhombic perovskite structure)", "family": "metal films on oxides and halides", "design": {"metal": "Pd(111)", "substrate": "LaInO3(001)"}, "interface": "Pd(111) on LaInO₃(001) (orthorhombic perovskite structure)", "metal_structure": "fcc", "model": "A clean film on a clean face, at 0 K. It is strained to a common cell with at least six of its atoms to a layer, and never to a smaller one or a multiple of that, even where the two lattices match, so it usually meets the face at many different sites. The work of adhesion is the work to part them, or twice the metal's surface energy if that is less. The contact angle follows from it by the Young–Dupré equation.", "method": "r²SCAN+rVV10 with PAW at 450 eV, in the DFT code. The learned potential PET-MAD searched for the face's reconstruction and the film's placing, and DFT relaxed the lowest that it found, with the ceramic's lower half held and the film's outer layers rigid. There is no dipole correction. Each material's crystal and surface energy, and an insulator's band edges, were calculated once beforehand, and aren't among this design's timed runs.", "check_against_measurements": {"summary": "The work of adhesion was compared with published wetting, mostly read at second hand (Harding 1970, Ogino 1973, Li 1992, Gladkikh 2015, and others). Nearly all is of liquid drops, whose works were divided by 0.78, the median ratio of the liquids' measured tensions to the calculated surface energies. On 46 pairs, changes were 0.73 J/m² off, against 0.84 for predicting none, but changes of substrate alone were no better than predicting none, and Fe, Co and Ni on silica came out about 1 J/m² too low. So the least change is supported only for a change of metal. A single contact angle, fitted to all pairs, does better, at 0.60. Pairs that reacted in the laboratory were left out, though some are allowed here, such as Ti on MgO. The angle was not scored, and the height and the barrier are unchecked. Three pairs that were found later, on Y₂O₃ and BaTiO₃, were missed by 0.4 to 0.6 J/m², and leave those figures nearly as they are. Only 16 of the listed crystals were compared, so the rest are unchecked, as are films of Sb, Bi and compounds.", "properties": {"work of adhesion": {"bar": "missed, with an error in a change of 0.73 J/m² where at most 0.45 was allowed, and 73% of signs right where 80% were needed", "least_change_taken_as_resolved": "0.8 J/m²"}}, "failed": {"a work of adhesion's change between two substrates": "an error in a change of 0.68 J/m², against a bar of 0.45 and 0.60 for predicting no change"}}, "work_of_adhesion_J_per_m2": 1.67, "work_to_part_J_per_m2": 1.67, "work_to_part_before_sides_relax_J_per_m2": 2.09, "work_to_part_by_PET_MAD_J_per_m2": 1.23, "given_back_as_sides_relax_J_per_m2": {"film": 0.07, "ceramic": 0.35}, "contact_angle_degrees": 97, "metal_surface_energy_J_per_m2": 1.89, "ceramic_surface_energy_mean_of_both_faces_J_per_m2": 1.44, "first_layer_above_highest_ceramic_atom_angstrom": 1.73, "first_layer_to_nearest_ceramic_atom": {"Pd–O": {"least_angstrom": 2.03, "mean_angstrom": 2.59, "film_atoms": 15, "film_atoms_near_the_least": 8, "near_means_within_angstrom": 0.35}, "Pd–La": {"least_angstrom": 2.94, "mean_angstrom": 3.46, "film_atoms": 15, "film_atoms_near_the_least": 5, "near_means_within_angstrom": 0.35}, "Pd–In": {"least_angstrom": 2.71, "mean_angstrom": 3.32, "film_atoms": 15, "film_atoms_near_the_least": 5, "near_means_within_angstrom": 0.35}}, "in_the_top_angstrom_of_a_cell_of_the_bare_face": "3 O, 2 La and 2 In", "area_angstrom2": 97.5, "film_principal_strains": [0.055, -0.06], "angle_as_laid_between_film_shortest_in_plane_bond_and_face_shortest_repeat_degrees": 24.8, "k_mesh": [3, 2, 1], "electron_barrier_with_HSE06_edges_eV": 1.98, "ceramic_HSE06_gap_on_its_mesh_eV": 4.39, "barrier_range_over_the_middle_atoms_eV": 0.43, "barrier_definition": "The bulk's HSE06 conduction edge, lined up on the electrostatic potential at the slab's middle atoms, less the slab's r²SCAN+rVV10 Fermi level. The range is the span of those atoms' line-ups. That span is between single sites of a thin, relaxed slab, and isn't the mean's error. In 173 test designs the innermost atoms alone moved the mean by at most about 0.25 eV.", "bulk_HSE06_and_r2SCAN_edges_seconds_on_16_CPUs": 162, "crystals": ["LaInO₃ is indexed in Pnma, with a = 5.934 Å, b = 8.219 Å, c = 5.718 Å, as DFT relaxed it. It started from the Crystallography Open Database's entry 2013696, which PET-MAD relaxed first."], "structure_relaxed_by_PET_MAD": {"cell_angstrom": [[0.0, 8.219, 0.0], [-11.869, 0.0, 0.0], [0.0, 0.0, 29.941]], "elements": ["O", "O", "O", "O", "O", "O", "La", "La", "In", "In", "In", "In", "La", "La", "O", "O", "O", "O", "O", "O", "O", "O", "O", "O", "O", "O", "La", "La", "In", "In", "In", "In", "La", "La", "O", "O", "O", "O", "O", "O", "O", "O", "O", "O", "O", "O", "La", "La", "In", "In", "In", "In", "La", "La", "O", "O", "O", "O", "O", "O", "O", "O", "O", "O", "O", "O", "La", "La", "In", "In", "In", "In", "La", "La", "O", "O", "O", "O", "O", "O", "Pd", "Pd", "Pd", "Pd", "Pd", "Pd", "Pd", "Pd", "Pd", "Pd", "Pd", "Pd", "Pd", "Pd", "Pd", "Pd", "Pd", "Pd", "Pd", "Pd", "Pd", "Pd", "Pd", "Pd", "Pd", "Pd", "Pd", "Pd", "Pd", "Pd", "Pd", "Pd", "Pd", "Pd", "Pd", "Pd", "Pd", "Pd", "Pd", "Pd", "Pd", "Pd", "Pd", "Pd", "Pd", "Pd", "Pd", "Pd", "Pd", "Pd", "Pd", "Pd", "Pd", "Pd", "Pd", "Pd", "Pd", "Pd", "Pd", "Pd"], "positions_angstrom": [[-2.152, 4.197, 5.5], [-8.086, 4.197, 5.5], [-2.152, 8.13, 5.5], [-8.086, 8.13, 5.5], [-11.554, 2.054, 5.646], [-5.62, 2.054, 5.646], [-3.191, 6.163, 6.271], [-9.125, 6.163, 6.271], [-6.187, 0.082, 6.353], [-0.253, 0.082, 6.353], [-6.187, 4.025, 6.353], [-0.253, 4.025, 6.353], [-3.24, 2.054, 6.011], [-9.175, 2.054, 6.011], [-5.663, 6.164, 6.522], [-11.597, 6.164, 6.522], [-4.272, 3.704, 7.445], [-10.206, 3.704, 7.445], [-4.272, 0.404, 7.445], [-10.206, 0.404, 7.445], [-1.091, 3.756, 8.256], [-7.026, 3.756, 8.256], [-1.092, 0.353, 8.255], [-7.026, 0.353, 8.255], [-2.704, 6.164, 8.518], [-8.638, 6.164, 8.518], [-5.642, 2.054, 9.151], [-11.576, 2.054, 9.151], [-2.988, 0.009, 9.166], [-8.923, 0.009, 9.166], [-2.988, 4.099, 9.167], [-8.922, 4.099, 9.167], [-0.289, 6.164, 9.259], [-6.223, 6.164, 9.259], [-3.253, 2.054, 9.793], [-9.187, 2.054, 9.793], [-4.758, 4.597, 10.318], [-10.692, 4.597, 10.318], [-4.758, 7.732, 10.318], [-10.692, 7.732, 10.318], [-1.806, 4.63, 10.925], [-7.729, 4.651, 10.911], [-1.803, 7.69, 10.924], [-7.729, 7.693, 10.913], [-0.318, 2.056, 11.456], [-6.228, 2.054, 11.472], [-3.295, 6.161, 11.993], [-9.229, 6.182, 11.969], [-5.968, -0.009, 12.057], [-0.042, 0.013, 12.058], [-5.976, 4.116, 12.053], [-0.039, 4.103, 12.06], [-2.718, 2.065, 12.194], [-8.637, 2.044, 12.192], [-5.672, 6.163, 12.665], [-11.637, 6.163, 12.634], [-4.17, 3.67, 13.178], [-10.122, 3.607, 13.184], [-4.167, 0.453, 13.176], [-10.067, 0.412, 13.109], [-1.295, 3.67, 13.815], [-7.206, 3.681, 13.804], [-1.288, 0.467, 13.82], [-7.204, 0.422, 13.796], [-2.818, 6.177, 14.411], [-8.612, 6.148, 14.33], [-5.718, 2.049, 14.806], [0.256, 2.096, 14.89], [-3.034, 0.006, 15.04], [-8.963, -0.065, 14.977], [-3.028, 4.118, 15.046], [-8.965, 4.146, 15.008], [-0.364, 6.207, 14.895], [-6.204, 6.141, 14.957], [-3.366, 2.056, 15.493], [-9.098, 2.027, 15.446], [-5.068, 4.277, 15.868], [-10.976, 4.43, 15.716], [-5.103, 8.041, 15.843], [-10.994, 8.056, 15.648], [-8.616, 9.899, 17.495], [-11.055, 10.731, 17.811], [-1.496, 9.132, 17.598], [-3.788, 10.323, 17.636], [-6.215, 11.462, 17.627], [-8.541, 12.61, 17.668], [-10.994, 13.415, 17.647], [-1.524, 11.928, 17.567], [-3.909, 13.097, 17.644], [-6.293, 14.185, 17.892], [-8.611, 7.092, 17.544], [-11.04, 7.99, 17.667], [-1.518, 14.632, 17.659], [-3.882, 7.58, 17.654], [-6.289, 8.651, 17.593], [-7.764, 8.341, 19.844], [-10.153, 9.348, 19.942], [-0.665, 7.737, 19.931], [-3.026, 8.839, 19.94], [-5.378, 9.972, 19.886], [-7.756, 11.037, 19.872], [-10.136, 12.108, 19.983], [-0.694, 10.467, 19.963], [-3.04, 11.596, 19.928], [-5.416, 12.696, 19.997], [-7.818, 13.81, 20.016], [-10.186, 6.612, 19.875], [-0.669, 13.203, 19.924], [-3.055, 14.313, 19.898], [-5.394, 7.26, 20.011], [-6.954, 6.886, 22.194], [-9.328, 7.982, 22.194], [0.167, 6.338, 22.194], [-2.207, 7.434, 22.194], [-4.581, 8.53, 22.194], [-6.954, 9.626, 22.194], [-9.328, 10.722, 22.194], [0.167, 9.078, 22.194], [-2.207, 10.174, 22.194], [-4.581, 11.27, 22.194], [-6.954, 12.365, 22.194], [-9.328, 13.461, 22.194], [0.167, 11.817, 22.194], [-2.207, 12.913, 22.194], [-4.581, 14.009, 22.194], [-8.537, 9.443, 24.441], [-10.911, 10.539, 24.441], [-1.416, 8.895, 24.441], [-3.79, 9.991, 24.441], [-6.163, 11.087, 24.441], [-8.537, 12.183, 24.441], [-10.911, 13.279, 24.441], [-1.416, 11.635, 24.441], [-3.79, 12.731, 24.441], [-6.163, 13.826, 24.441], [-8.537, 6.703, 24.441], [-10.911, 7.799, 24.441], [-1.416, 14.374, 24.441], [-3.79, 7.251, 24.441], [-6.163, 8.347, 24.441]]}, "structure_relaxed_by_DFT": {"cell_angstrom": [[0.0, 8.219, 0.0], [-11.869, 0.0, 0.0], [0.0, 0.0, 29.941]], "elements": ["O", "O", "O", "O", "O", "O", "La", "La", "In", "In", "In", "In", "La", "La", "O", "O", "O", "O", "O", "O", "O", "O", "O", "O", "O", "O", "La", "La", "In", "In", "In", "In", "La", "La", "O", "O", "O", "O", "O", "O", "O", "O", "O", "O", "O", "O", "La", "La", "In", "In", "In", "In", "La", "La", "O", "O", "O", "O", "O", "O", "O", "O", "O", "O", "O", "O", "La", "La", "In", "In", "In", "In", "La", "La", "O", "O", "O", "O", "O", "O", "Pd", "Pd", "Pd", "Pd", "Pd", "Pd", "Pd", "Pd", "Pd", "Pd", "Pd", "Pd", "Pd", "Pd", "Pd", "Pd", "Pd", "Pd", "Pd", "Pd", "Pd", "Pd", "Pd", "Pd", "Pd", "Pd", "Pd", "Pd", "Pd", "Pd", "Pd", "Pd", "Pd", "Pd", "Pd", "Pd", "Pd", "Pd", "Pd", "Pd", "Pd", "Pd", "Pd", "Pd", "Pd", "Pd", "Pd", "Pd", "Pd", "Pd", "Pd", "Pd", "Pd", "Pd", "Pd", "Pd", "Pd", "Pd", "Pd", "Pd"], "positions_angstrom": [[-2.152, 4.197, 5.5], [-8.086, 4.197, 5.5], [-2.152, 8.13, 5.5], [-8.086, 8.13, 5.5], [-11.554, 2.054, 5.646], [-5.62, 2.054, 5.646], [-3.191, 6.163, 6.271], [-9.125, 6.163, 6.271], [-6.187, 0.082, 6.353], [-0.253, 0.082, 6.353], [-6.187, 4.025, 6.353], [-0.253, 4.025, 6.353], [-3.24, 2.054, 6.011], [-9.175, 2.054, 6.011], [-5.663, 6.164, 6.522], [-11.597, 6.164, 6.522], [-4.272, 3.704, 7.445], [-10.206, 3.704, 7.445], [-4.272, 0.404, 7.445], [-10.206, 0.404, 7.445], [-1.091, 3.756, 8.256], [-7.026, 3.756, 8.256], [-1.092, 0.353, 8.255], [-7.026, 0.353, 8.255], [-2.704, 6.164, 8.518], [-8.638, 6.164, 8.518], [-5.642, 2.054, 9.151], [-11.576, 2.054, 9.151], [-2.988, 0.009, 9.166], [-8.923, 0.009, 9.166], [-2.988, 4.099, 9.167], [-8.922, 4.099, 9.167], [-0.289, 6.164, 9.259], [-6.223, 6.164, 9.259], [-3.253, 2.054, 9.793], [-9.187, 2.054, 9.793], [-4.758, 4.597, 10.318], [-10.692, 4.597, 10.318], [-4.758, 7.732, 10.318], [-10.692, 7.732, 10.318], [-1.816, 4.621, 10.932], [-7.74, 4.624, 10.924], [-1.813, 7.7, 10.93], [-7.734, 7.698, 10.917], [-0.324, 2.055, 11.462], [-6.216, 2.051, 11.484], [-3.282, 6.161, 11.978], [-9.225, 6.171, 11.948], [-5.969, -0.014, 12.047], [-0.043, 0.007, 12.045], [-5.972, 4.114, 12.045], [-0.042, 4.101, 12.045], [-2.735, 2.058, 12.18], [-8.646, 2.044, 12.169], [-5.684, 6.159, 12.653], [-11.647, 6.161, 12.63], [-4.188, 3.664, 13.2], [-10.123, 3.618, 13.162], [-4.185, 0.448, 13.194], [-10.088, 0.434, 13.114], [-1.305, 3.658, 13.793], [-7.209, 3.668, 13.792], [-1.307, 0.473, 13.787], [-7.213, 0.423, 13.782], [-2.807, 6.165, 14.388], [-8.607, 6.141, 14.302], [-5.714, 2.038, 14.76], [0.253, 2.07, 14.821], [-3.024, -0.004, 15.03], [-8.974, -0.073, 14.97], [-3.029, 4.108, 15.043], [-8.982, 4.138, 14.982], [-0.346, 6.169, 14.872], [-6.198, 6.128, 14.913], [-3.372, 2.047, 15.467], [-9.145, 2.025, 15.429], [-5.113, 4.255, 15.893], [-10.994, 4.38, 15.72], [-5.12, 8.023, 15.849], [-11.021, 8.03, 15.623], [-8.586, 9.896, 17.469], [-11.01, 10.788, 17.76], [-1.451, 9.176, 17.564], [-3.749, 10.35, 17.615], [-6.184, 11.442, 17.622], [-8.51, 12.592, 17.638], [-10.927, 13.496, 17.642], [-1.492, 11.961, 17.536], [-3.87, 13.13, 17.609], [-6.264, 14.162, 17.844], [-8.582, 7.089, 17.52], [-10.988, 8.038, 17.654], [-1.474, 14.674, 17.659], [-3.84, 7.614, 17.623], [-6.274, 8.635, 17.569], [-7.756, 8.363, 19.798], [-10.148, 9.377, 19.896], [-0.658, 7.769, 19.906], [-3.014, 8.858, 19.891], [-5.377, 9.971, 19.848], [-7.754, 11.052, 19.838], [-10.131, 12.13, 19.936], [-0.685, 10.495, 19.896], [-3.036, 11.607, 19.888], [-5.402, 12.696, 19.948], [-7.804, 13.82, 19.959], [-10.174, 6.635, 19.848], [-0.662, 13.23, 19.89], [-3.048, 14.333, 19.868], [-5.386, 7.263, 19.949], [-6.965, 6.879, 22.133], [-9.339, 7.975, 22.133], [0.156, 6.331, 22.133], [-2.218, 7.427, 22.133], [-4.592, 8.523, 22.133], [-6.965, 9.619, 22.133], [-9.339, 10.715, 22.133], [0.156, 9.071, 22.133], [-2.218, 10.167, 22.133], [-4.592, 11.263, 22.133], [-6.965, 12.359, 22.133], [-9.339, 13.455, 22.133], [0.156, 11.811, 22.133], [-2.218, 12.907, 22.133], [-4.592, 14.003, 22.133], [-8.548, 9.436, 24.38], [-10.922, 10.532, 24.38], [-1.427, 8.888, 24.38], [-3.8, 9.984, 24.38], [-6.174, 11.08, 24.38], [-8.548, 12.176, 24.38], [-10.922, 13.272, 24.38], [-1.427, 11.628, 24.38], [-3.8, 12.724, 24.38], [-6.174, 13.82, 24.38], [-8.548, 6.697, 24.38], [-10.922, 7.793, 24.38], [-1.427, 14.368, 24.38], [-3.8, 7.245, 24.38], [-6.174, 8.34, 24.38]]}, "run_times": ["search of a film's placings with PET-MAD (140 atoms): 199 s on 16 vCPUs (AMD EPYC).", "r²SCAN+rVV10 relaxation of a slab, 5 runs (60 to 140 atoms): 81 to 680 s each on 16 vCPUs (AMD EPYC, Intel Xeon).", "r²SCAN+rVV10 levels of a slab (140 atoms): 155 s on 16 vCPUs (Intel Xeon)."]}